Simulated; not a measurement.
{"formula": "C14H19ClO", "space_group": "P2_1/m", "property": "spin–orbit splittings at the band edges", "method": {"name": "r²SCAN with spin–orbit coupling", "program": "dft", "known_error": "In our tests on 11 semiconductors with no atom heavier than tellurium, r²SCAN's split-off energies were typically 5% under the measured ones (in Carrier and Wei, arXiv:cond-mat/0403409), while its gaps are usually too narrow, and its spin splittings have had only one test against measurement (Sakano et al., arXiv:1205.3005)."}, "notes": ["The bands, and so the gap, were made self-consistent with spin–orbit coupling, with no atom moved.", "The crystal has an inversion, which with time reversal keeps every level twofold, so no band's spins are split.", "Coordinates of k are in the reciprocal axes of the conventional cell.", "The remaining notes are on the crystal's structure and ground state.", "In a crystal of molecules, the gap in r²SCAN+rVV10 was typically 35 to 45% narrower than by G₀W₀ in our tests."], "values": {"r²SCAN_gap_without_the_coupling_eV": 3.25, "r²SCAN_gap_with_the_coupling_eV": 3.25, "valence_top_at": "near k = (0, 0.42, 0.5)", "conduction_bottom_at": "zone-boundary point k = (0.5, 0, 0)", "valence_spin_splitting_meV": 0, "valence_spin_splitting_coefficient_α_eV_Å": 0, "conduction_spin_splitting_meV": 0, "conduction_spin_splitting_coefficient_α_eV_Å": 0}, "structure": {"cell": {"a": 8.175, "b": 6.857, "c": 11.128, "beta": 100.64}, "sites": [["C", "2e", 0.0208, 0.25, 0.4925], ["C", "2e", 0.024, 0.25, 0.149], ["C", "2e", 0.1014, 0.25, 0.2832], ["C", "2e", 0.5291, 0.25, 0.811], ["C", "2e", 0.6059, 0.25, 0.9469], ["C", "2e", 0.6082, 0.25, 0.6023], ["C", "2e", 0.6597, 0.25, 0.7296], ["C", "2e", 0.7229, 0.25, 0.525], ["C", "2e", 0.8307, 0.25, 0.7764], ["C", "2e", 0.894, 0.25, 0.5723], ["C", "2e", 0.946, 0.25, 0.6992], ["C", "2e", 0.961, 0.25, 0.3558], ["C", "4f", 0.4202, 0.0668, 0.7826], ["H", "2e", 0.0784, 0.25, 0.7363], ["H", "2e", 0.4765, 0.25, 0.5628], ["H", "2e", 0.5068, 0.25, 1.0006], ["H", "2e", 0.6779, 0.25, 0.4272], ["H", "2e", 0.8756, 0.25, 0.8742], ["H", "4f", 0.0512, 0.6201, 0.8771], ["H", "4f", 0.1198, 0.6226, 0.6677], ["H", "4f", 0.18, 0.1217, 0.3059], ["H", "4f", 0.318, 0.6204, 0.028], ["H", "4f", 0.3267, 0.0637, 0.8414], ["H", "4f", 0.3559, 0.0665, 0.6876], ["H", "4f", 0.4959, 0.5651, 0.8004], ["O", "2e", 0.1695, 0.25, 0.536], ["Cl", "2e", 0.1793, 0.25, 0.0519]], "relaxed_in": "r²SCAN+rVV10", "starting_structure": "a measured one from the Crystallography Open Database"}, "ground_state": {"method": "r²SCAN+rVV10", "program": "dft", "energy_above_hull_meV_per_atom": 111, "magnetic_order": "none"}, "notes_on_the_results": {"notes": ["Without the coupling, neither edge is a threefold level that lies clear of the other bands, so no split-off energy is given.", "The remaining notes are on the crystal's structure and ground state.", "Its volume ends 9% smaller than in the measured structure from which it began. The calculation leaves out thermal and zero-point expansion."]}, "run_times": {"this_property": ["r²SCAN single point, 2 runs (70 atoms): 8 s (18 k-points) and 11 s (60 k-points) on 16 vCPUs (AMD EPYC).", "r²SCAN single point with band energies, 3 runs (70 atoms, 18 k-points): from 10 s (bands at 10 k-points) to 16 s (bands at 45 k-points) on 16 vCPUs, summing to 38 s.", "r²SCAN+SOC single point with band energies (70 atoms, 18 k-points, with a search for the band edges over many further k-points): 23 s on 16 vCPUs (AMD EPYC).", "Together these used 21 vCPU-minutes."]}}